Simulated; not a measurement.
{"formula": "HgZnS2", "space_group": "P-4m2", "property": "point defect", "of": {"defect": "interstitial H"}, "method": {"name": "r²SCAN supercell at one k-point, searched from several starting structures in PBEsol, corrected for its size, and set against HSE06's band edges", "program": "VASP 6.6.1, with our DFT code for the band edges and the permittivity, and pydefect 0.10.1 for the correction", "known_error": "Hydrogen's levels were 0.07 eV from measured ones on average in eight semiconductors; formation energies were 0.5 eV off for Schottky and Frenkel pairs, nearly all in halides, and a like calculation of neutral oxygen vacancies was 0.8 eV off."}, "notes": ["Charges from +1 to −1 were calculated, in a supercell of 48 atoms whose images lie 10.6 Å apart. There, at one mean-value k-point, away from Γ, VASP relaxed ten defect structures with PBEsol, and then, with r²SCAN, the best at each charge that the defect held. A relaxation stops, often at its first step in the second functional, once it is predicted to gain under 4 meV more in the first or 8 meV in the second, and that gain is counted. One that runs out of steps may have up to 50 meV left. The size correction (after Kumagai and Oba) uses a static permittivity of 11.9 to 17.4 by axis.", "H₂ is taken as no richer than at 1000 K and 1 bar, and all else is at 0 K. Steam and hydrogen's other gaseous compounds are counted only as solids at 0 K, so in a crystal that hydrogen reduces easily the true formation energy is higher.", "Only its likeliest places were calculated, so a lower one may have been missed. Only the nearest neighbours are listed, so longer bonds may be left out."], "caution": "Some of these results are doubtful; see the notes after them.", "values": {"host_band_gap_eV": 1.54, "stable_charges": [1, 0], "transition_levels": [{"charges": "+1/0", "above_valence_band_eV": 1.53, "below_conduction_band_eV": 0.01, "kind": "shallow donor"}], "formation_energy_with_fermi_level_at_valence_band_top_eV": {"+1": 0.17, "0": 1.7}, "formation_energy_with_fermi_level_in_mid_gap_eV": 0.94, "growth_for_these_energies": {"favours_the_defect": "most", "chemical_potentials_from_elements_at_0_K_eV": {"H": -0.71}, "in_equilibrium_with": ["H₂ gas at 1000 K and 1 bar"]}}, "structure": {"cell": {"a": 3.963, "c": 5.744}, "sites": [["Hg", "1a", 0, 0, 0], ["Zn", "1c", 0.5, 0.5, 0.5], ["S", "2g", 0, 0.5, 0.28]], "relaxed_in": "r²SCAN", "starting_structure": "a calculated one from the Open Quantum Materials Database"}, "ground_state": {"method": "r²SCAN", "program": "our DFT code", "energy_above_hull_meV_per_atom": 34, "magnetic_order": "none"}, "notes_on_the_results": {"notes": ["Aligned by the mean electrostatic potential, HSE06's valence-band top lies 0.38 eV below r²SCAN's, and its conduction-band bottom 0.24 eV above r²SCAN's, whose gap is 0.91 eV with the supercell's settings. These values leave out spin–orbit coupling, which narrows the ground state's gap by 0.02 eV. Unless it is said below, a deep level stays put while those edges move, so its depth changes by that edge's shift.", "The level (+1/0) is shallow: no deeper state of its electron was found by a search that began in PBEsol, and a hydrogen-like model with a calculated band mass of 0.13 free-electron masses binds it by under 0.01 eV.", "At a charge of +1, it has 1 S at 1.35 Å.", "With the Fermi level at the valence-band top, the formation energy is 4.09 eV at a charge of −1. By these runs that charge is never stable, and in a larger cell the defect may not keep it.", "The remaining notes are on the crystal's structure and ground state.", "Learned potentials relaxed some other structures of this formula and put them higher, and DFT didn't calculate them, so one may still be lower.", "Without spin–orbit coupling, a narrow gap in r²SCAN of a compound of Sb, Te, Hg or Tl can be too wide as well as too narrow."]}, "run_times": {"this_property": ["Our DFT code, r²SCAN single point (4 atoms, 96 k-points): 6 s on 4 vCPUs (AMD EPYC).", "Our DFT code, HSE06 single point with band energies (4 atoms, 245 k-points, bands at 2 k-points): 23 s on 16 vCPUs (AMD EPYC).", "Our DFT code, r²SCAN single point with band energies (4 atoms, 216 k-points, bands at 4 k-points): 6 s on 4 vCPUs (AMD EPYC).", "Our DFT code, r²SCAN DFPT Γ-point phonons, permittivity and Born charges with their ground state (4 atoms, 256 k-points, 864-point k-mesh for the density and further k-points of its own for the field's response): 69 s on 4 vCPUs (AMD EPYC).", "pydefect, finite-size charge corrections, 13 runs: 2 to 3 s each on 4 vCPUs (AMD EPYC), summing to 29 s.", "Its runs, timed or not, include those on the perfect crystal, and any on an element, but not those behind its hull of competing phases."]}}